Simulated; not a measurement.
{"formula": "Sr4HfZr3O12", "space_group": "P-1", "property": "dielectric response", "method": {"name": "r²SCAN perturbation theory, at 0 K", "program": "dft", "known_error": "In our tests against measurements, in r²SCAN, electronic permittivities under 5, in transition metals' compounds, were typically 10% off (4 crystals), and static ones from 20 to 40 were 16% off (20, mostly measured at room temperature)."}, "notes": ["The indices and the reflectance, at normal incidence, hold well below the gap and above the vibrations, and the polarisability is by Clausius and Mossotti's relation. A single permittivity is a mean over directions, and the single index and the reflectance follow from the mean electronic permittivity. The principal indices are listed lowest first, and the birefringence is their spread.", "Tensors have x along a and y in the plane of a and b, and a Born tensor is that of the atom at its site's listed position, with a row for each direction of the field. An element's sites are numbered in the structure's order.", "The listed frequencies are harmonic, at Γ and transverse, with each degenerate set given once. Stability away from Γ wasn't calculated.", "The values leave out spin–orbit coupling.", "The remaining notes are on the crystal's structure and ground state.", "The gap in r²SCAN is typically 20 to 30% too narrow, by our tests."], "values": {"static_permittivity": 33.9, "electronic_permittivity": 4.2, "ionic_permittivity": 29.7, "refractive_index": 2.05, "principal_refractive_indices": [2.046, 2.05, 2.055], "birefringence": 0.009, "reflectance_below_the_gap": 0.119, "electronic_polarisability_Å3_per_formula_unit": 34.1, "static_permittivity_tensor": [[31.1, -0.2, 0], [-0.2, 35.1, -1.1], [0, -1.1, 35.5]], "electronic_permittivity_tensor": [[4.22, 0, 0], [0, 4.2, 0], [0, 0, 4.19]], "born_charges_e": [{"site": "Sr1", "mean": 2.47, "tensor": [[2.54, -0.12, 0], [-0.13, 2.44, 0.01], [0, 0, 2.44]]}, {"site": "Sr2", "mean": 2.47, "tensor": [[2.52, 0.12, 0.01], [0.14, 2.46, 0.01], [-0.01, 0.01, 2.44]]}, {"site": "Hf", "mean": 5.73, "tensor": [[5.74, 0.27, -0.43], [-0.18, 5.7, 0.07], [0.32, 0.13, 5.74]]}, {"site": "Zr1", "mean": 5.82, "tensor": [[5.89, 0.3, 0.45], [-0.21, 5.85, -0.07], [-0.29, -0.12, 5.74]]}, {"site": "Zr2", "mean": 5.79, "tensor": [[5.76, -0.26, 0.41], [0.16, 5.72, 0.07], [-0.32, 0.14, 5.89]]}, {"site": "Zr3", "mean": 5.86, "tensor": [[5.87, -0.3, -0.44], [0.21, 5.84, -0.06], [0.33, -0.13, 5.86]]}, {"site": "O1", "mean": -2.75, "tensor": [[-1.99, 0.01, 0.01], [0.08, -1.8, 0], [0.01, 0, -4.45]]}, {"site": "O2", "mean": -2.77, "tensor": [[-3.21, -1.32, 0.01], [-1.35, -3.25, -0.07], [0.01, -0.08, -1.86]]}, {"site": "O3", "mean": -2.74, "tensor": [[-3.16, -1.27, -0.01], [-1.3, -3.18, 0.05], [-0.01, 0.06, -1.88]]}, {"site": "O4", "mean": -2.74, "tensor": [[-3.15, 1.27, 0], [1.3, -3.2, 0.07], [-0.01, 0.07, -1.88]]}, {"site": "O5", "mean": -2.77, "tensor": [[-3.21, 1.32, -0.01], [1.35, -3.25, -0.07], [-0.02, -0.08, -1.86]]}, {"site": "O6", "mean": -2.77, "tensor": [[-1.98, -0.02, 0], [-0.07, -1.78, 0], [0, 0, -4.56]]}], "infrared_active_frequencies_cm-1": [94, 95, 103, 111, 121, 127, 135, 142, 149, 189, 198, 202, 203, 209, 215, 236, 241, 246, 260, 264, 300, 310, 311, 321, 361, 380, 456, 474, 481, 497, 499, 505, 516], "permittivity_that_each_adds": [0.62, 0.12, 1.36, 1.76, 0.14, 1.12, 1.8, 2.03, 1.51, 1.65, 2.42, 0.89, 3.63, 2.79, 1.58, 0.47, 0.8, 0.61, 0.29, 0.49, 0.13, 0.71, 0.95, 0.02, 0.03, 0.01, 0.02, 0.01, 0.07, 0.05, 0.58, 0.59, 0.47], "other_optical_frequencies_cm-1": [97, 108, 119, 130, 133, 142, 146, 159, 174, 255, 282, 292, 317, 327, 391, 404, 412, 440, 547, 552, 562, 726, 767, 794], "highest_polar_longitudinal_frequency_cm-1": 708}, "structure": {"cell": {"a": 5.787, "b": 5.829, "c": 8.198, "alpha": 89.99, "beta": 89.99, "gamma": 90}, "sites": [["Sr", "2i", 0.0065, 0.5296, 0.7507], ["Sr", "2i", 0.4936, 0.0294, 0.7507], ["Hf", "1a", 0, 0, 0], ["Zr", "1b", 0, 0, 0.5], ["Zr", "1e", 0.5, 0.5, 0], ["Zr", "1h", 0.5, 0.5, 0.5], ["O", "2i", 0.0727, 0.0174, 0.2489], ["O", "2i", 0.2135, 0.2862, 0.5385], ["O", "2i", 0.2158, 0.2821, 0.9617], ["O", "2i", 0.2821, 0.784, 0.9615], ["O", "2i", 0.2864, 0.7863, 0.5389], ["O", "2i", 0.4265, 0.5181, 0.2498]], "relaxed_in": "r²SCAN", "starting_structure": "a guess, made by putting other elements into another crystal's structure, and relaxing or resizing it with learned potentials"}, "ground_state": {"method": "r²SCAN", "program": "dft", "energy_above_hull_meV_per_atom": 0, "magnetic_order": "none"}, "notes_on_the_results": {"notes": ["Of the 29.7 that the ions add to the mean permittivity, 3.63 comes from the vibration at 203 cm⁻¹ (kinetic energy 61% O, 18% Zr and 18% Hf), 2.79 from that at 209 cm⁻¹ (55% O and 39% Zr) and 2.42 from that at 198 cm⁻¹ (58% O, 18% Hf and 17% Zr). The lowest vibration that adds 0.1 or more is at 94 cm⁻¹ (79% Sr), and adds 0.62. The polar vibrations' mean frequency, weighted by what each adds and taken over inverse squares, is 165 cm⁻¹.", "The lowest optical vibration's kinetic energy is 79% Sr, and the highest one's 100% O.", "The structure's symmetry forbids piezoelectricity."]}, "run_times": {"this_property": ["r²SCAN DFPT Γ-point phonons, permittivity and Born charges with their ground state (20 atoms, 36 k-points, further k-points of its own for the field's response): 88 s on 16 vCPUs (Intel Xeon)."]}}